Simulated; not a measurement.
{"formula": "Sr2BiScO6", "space_group": "Fm-3m", "property": "relaxed structure and formation energy", "method": {"name": "r²SCAN", "program": "dft", "known_error": "On oxides and halides in our tests, it missed measured formation enthalpies by 0.07 eV per atom and volumes by 1% on average. Its competing phases and elements may have used any of our builds. Put on one zero, their energies agreed within 0.13 meV per atom in nine of ten, but about one magnetic run in fifty ended in another state."}, "notes": ["A learned potential took the relaxation's first steps, and DFT finished it. No distortion of lower symmetry was looked for, except any that an order of spins or orbitals brings, so the crystal may be unstable against one.", "The values with spin–orbit coupling rest on a further run, with no atom moved. All the others leave it out. In our tests on four compounds of Pb, formation energies lay 0.12 eV per atom below measured enthalpies on average without the coupling, and 0.03 below with it.", "The hull is built from a list of measured and predicted phases of these elements, in the same method. Most of those were relaxed by a learned potential and then loosely by DFT, which in a few left the potential's cell as it was.", "In our tests the cohesive energies of 22 transition metals missed by 0.4 eV per atom on average, and a compound carries its elements' errors in proportion.", "Without spin–orbit coupling, which lowers free atoms of Tl, Pb, Bi and Po, the cohesive energy is too high.", "The relaxed crystal is itself among the listed phases, one from the Materials Project.", "The gap in r²SCAN is typically 20 to 30% too narrow, by our tests."], "values": {"formation_energy_eV_per_atom": -2.629, "energy_above_hull_meV_per_atom": 47, "cohesive_energy_eV_per_atom": 5.32, "band_gap_eV": 2.75, "gap_is_direct": false, "least_direct_gap_eV": 2.82, "density_g_per_cm3": 6.23, "volume_Å3_per_atom": 14.0, "magnetic_order": "none", "formation_energy_with_spin_orbit_eV_per_atom": -2.583, "band_gap_with_spin_orbit_eV": 2.78, "least_direct_gap_with_spin_orbit_eV": 2.86, "dimensions_of_bonding": 3, "is_polar": false, "nearest_neighbours_Å": {"Bi–O": 2.06, "Sc–O": 2.06, "Sr–O": 2.91}, "neighbours": {"Sr": "12 O at 2.91 Å [SrO₁₂ cuboctahedron]", "Bi": "6 O at 2.06 Å [BiO₆ octahedron]", "Sc": "6 O at 2.06 Å [ScO₆ octahedron]", "O": "1 Sc at 2.06 Å, 1 Bi at 2.06 Å (Sc–O–Bi 180°) and 4 Sr at 2.91 Å"}, "shortest_distances_of_other_pairs_Å": {"Sr–Bi": 3.57, "Sr–Sc": 3.57}, "lowest_mixture_of_other_formulas": [{"formula": "Sr4Bi2O9", "space_group": "P2_1/c", "share_of_atoms": 0.375, "formation_energy_eV_per_atom": -2.206, "structure_is_by_analogy": true}, {"formula": "SrSc2O4", "space_group": "Pnma", "share_of_atoms": 0.35, "formation_energy_eV_per_atom": -3.647, "structure_is_from": "the Materials Project"}, {"formula": "Sr2Bi2O7", "space_group": "Imma", "share_of_atoms": 0.275, "formation_energy_eV_per_atom": -1.875, "structure_is_by_analogy": true}], "energy_above_that_mixture_meV_per_atom": -10}, "structure": {"cell": {"a": 8.243}, "sites": [["Sr", "8c", 0.25, 0.25, 0.25], ["Bi", "4a", 0, 0, 0], ["Sc", "4b", 0.5, 0.5, 0.5], ["O", "24e", 0.2502, 0, 0]], "relaxed_in": "r²SCAN", "before_relaxation": {"source": "a calculated one from the Open Quantum Materials Database", "space_group": "Fm-3m", "cell": {"a": 8.243}, "sites": [["Sr", "8c", 0.25, 0.25, 0.25], ["Bi", "4a", 0, 0, 0], ["Sc", "4b", 0.5, 0.5, 0.5], ["O", "24e", 0.2511, 0, 0]]}}, "notes_on_the_results": {"notes": ["Through its 12 O, Sr shares faces with 6 Sr, 4 Bi and 4 Sc, and corners with 12 Sr. Through its 6 O, Bi shares faces with 8 Sr, and corners with 6 Sc. Through its 6 O, Sc shares faces with 8 Sr, and corners with 6 Bi.", "The formation energy is relative to fcc Sr (ferromagnetic in r²SCAN, unlike the real metal; the moments lower that metal by about 8 meV per Sr atom), rhombohedral Bi, hcp Sc (ferromagnetic in r²SCAN, unlike the real metal; the moments lower that metal by about 40 meV per Sc atom) and O₂ molecules.", "The crystal lies 47 meV per atom above another structure of this formula, one from Alexandria in space group P2_1/c. That structure has a formation energy of −2.676 eV per atom and 13.8 Å³ per atom, and is listed with 20 atoms in its primitive cell. On its own mesh of k-points, that structure's gap is 2.7 eV in r²SCAN.", "No moments survive from a start with parallel spins.", "The band gap is indirect, from Γ to X. The least direct gap lies at X."]}, "run_times": {"relaxation_and_ground_state": ["The learned potential PET-MAD, first guess at the structure, which DFT may not use (10 atoms): 15 s on 4 vCPUs (AMD EPYC).", "r²SCAN single point, 3 runs (10 atoms): from 5 s (4×4×4 k-mesh) to 9 s (7×7×7 k-mesh) on 4 vCPUs (AMD EPYC), summing to 21 s.", "r²SCAN relaxation (10 atoms, 4×4×4 k-mesh, 5 steps): 7 s on 4 vCPUs (AMD EPYC).", "r²SCAN single point with band energies, 2 runs (10 atoms, 4×4×4 k-mesh): 7 s (bands at 12 k-points) and 13 s (bands at 33 k-points) on 4 vCPUs (AMD EPYC).", "r²SCAN+SOC single point with band energies (10 atoms, 4×4×4 k-mesh, bands at 8 k-points): 10 s on 4 vCPUs (AMD EPYC).", "Together these used 4.9 vCPU-minutes."]}}